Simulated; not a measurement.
{"formula": "Ba(OH)2", "space_group": "P2_1/c", "property": "Seebeck coefficient against doping and temperature", "of": {"carriers": "electrons"}, "method": {"name": "Boltzmann equation at a constant relaxation time, on r²SCAN's bands with spin–orbit coupling", "program": "The DFT code and BoltzTraP2 26.3.1", "known_error": "In our only tests with gaps over 1 eV in r²SCAN, on three oxides and TiCoSb, whose gaps reach 2.2 eV, it fell short of all 14 measured coefficients, typically by a third. Our checks add no k-points between the lines that a note describes, so a value can occasionally be off by several times what they show, above all where many bands cross near an edge, as in a supercell."}, "notes": ["Each mass is that of one parabolic band with as many electrons and the same conductivity or Seebeck coefficient.", "The values without an axis are for grains of all orientations side by side. In so low a symmetry the axes are the conductivity's principal ones, which are found anew at each doping and temperature.", "While one sign of carrier conducts, the coefficient depends on how the relaxation time changes with energy, and not on its length. The second set of values has scattering in proportion to the density of states, which in doped crystals missed measurements by more, nearly always falling short, and sometimes had the wrong sign.", "The highest power factor is sought among the dopings of 10¹⁷ to 10²¹ per cm³ that give the coefficient the carriers' own sign, and leave the Fermi level within 0.5 eV of the gap.", "Doping only moves the Fermi level in the static crystal's bands, which is crude at 10²¹ per cm³. Phonon drag and polarons are left out, and whether the crystal can be so doped or so heated isn't calculated.", "The remaining notes are on the crystal's structure and ground state.", "The gap in r²SCAN is typically 20 to 30% too narrow, by our tests."], "caution": "Some of these results are doubtful; see the notes after them.", "structure": {"cell": {"a": 6.774, "b": 7.875, "c": 11.023, "beta": 122.29}, "sites": [["Ba", "4e", 0.0362, 0.0508, 0.3186], ["Ba", "4e", 0.3551, 0.643, 0.6041], ["O", "4e", 0.1131, 0.1567, 0.105], ["O", "4e", 0.2654, 0.1378, 0.9148], ["O", "4e", 0.2963, 0.5078, 0.1199], ["O", "4e", 0.3101, 0.7017, 0.8394], ["H", "4e", 0.1825, 0.231, 0.6213], ["H", "4e", 0.1979, 0.1485, 0.9741], ["H", "4e", 0.4275, 0.0364, 0.6169], ["H", "4e", 0.457, 0.7408, 0.403]], "relaxed_in": "r²SCAN", "starting_structure": "a measured one, of the deuterated compound, from the Crystallography Open Database"}, "values": {"net_doping_per_cm3": [1e+18, 1e+19, 1e+20, 1e+21], "seebeck_coefficient_microvolt_per_K": {"300 K": [-388, -199, -61, null], "600 K": [-479, -284, -114, null], "900 K": [-532, -335, -154, null]}, "seebeck_coefficient_with_scattering_by_density_of_states_microvolt_per_K": {"300 K": [-342, -158, -36, null], "600 K": [-429, -236, -74, null], "900 K": [-479, -283, -105, null]}, "seebeck_coefficient_by_axis_microvolt_per_K": {"best conducting": {"300 K": [-389, -200, -62, null], "600 K": [-480, -285, -116, null], "900 K": [-536, -339, -159, null]}, "second": {"300 K": [-388, -199, -61, null], "600 K": [-478, -283, -112, null], "900 K": [-530, -333, -150, null]}, "third": {"300 K": [-388, -198, -61, null], "600 K": [-478, -283, -112, null], "900 K": [-530, -334, -151, null]}}, "conductivity_over_relaxation_time_1e18_per_ohm_m_s": {"300 K": [0.062, 0.62, 5.8, null], "600 K": [0.06, 0.59, 5.6, null], "900 K": [0.057, 0.56, 5.3, null]}, "conductivity_over_relaxation_time_by_axis_1e18_per_ohm_m_s": {"best conducting": {"300 K": [0.067, 0.66, 6.3, null], "600 K": [0.065, 0.64, 6.1, null], "900 K": [0.062, 0.62, 5.9, null]}, "second": {"300 K": [0.063, 0.62, 5.8, null], "600 K": [0.06, 0.59, 5.6, null], "900 K": [0.056, 0.56, 5.3, null]}, "third": {"300 K": [0.057, 0.57, 5.3, null], "600 K": [0.055, 0.54, 5.1, null], "900 K": [0.052, 0.51, 4.8, null]}}, "fermi_level_above_the_conduction_band_bottom_eV": {"300 K": [-0.05, 0.02, 0.17, null], "600 K": [-0.16, -0.03, 0.15, null], "900 K": [-0.29, -0.1, 0.13, null]}, "conductivity_mass_in_electron_masses": {"300 K": [0.45, 0.46, 0.49, null], "600 K": [0.47, 0.47, 0.5, null], "900 K": [0.5, 0.5, 0.53, null]}, "seebeck_mass_in_electron_masses": {"300 K": [0.44, 0.44, 0.45, null], "600 K": [0.45, 0.45, 0.45, null], "900 K": [0.45, 0.45, 0.45, null]}, "highest_power_factor_over_relaxation_time_1e10_W_per_m_K2_s": {"300 K": 2.7, "600 K": 7.4, "900 K": 13}, "doping_at_that_power_factor_per_cm3": {"300 K": 3e+19, "600 K": 7e+19, "900 K": 1e+20}, "seebeck_coefficient_at_that_power_factor_microvolt_per_K": {"300 K": -133, "600 K": -138, "900 K": -146}, "gap_of_these_bands_eV": 5.31}, "ground_state": {"method": "r²SCAN", "program": "dft", "energy_above_hull_meV_per_atom": 0, "magnetic_order": "none"}, "notes_on_the_results": {"notes": ["The bands have a gap of 5.31 eV, against a gap of 5.31 eV without spin–orbit coupling.", "Within 0.3 eV of their bottom, the conduction bands have minima at Γ (one valley).", "The sums count the calculated bands' states within 1.2 eV of the band edges, with BoltzTraP2's limit on the Fermi function's argument (fd._FD_XMAX) set to 60. For the second set, our script finds the mean squared velocity at each energy in bins of 0.005 meV, on up to eight randomly shifted k-meshes.", "BoltzTraP2 interpolated the bands from 561 k-points that symmetry leaves distinct, and misses further points near the edges by about 1 meV. The crystal's lattice planes lie up to 9.3 Å apart, so each k-point near a band edge was put on a line of 16 across the zone, at right angles to those planes. As a check, the sums were repeated with lines of half as many, and with a Fourier series that is smoother from one line to the next, each time with other random shifts. That changes the given tables of Seebeck coefficients and conductivities by 1% or less, with a coefficient's size taken as at least 86 μV/K and at most 500.", "A null Seebeck coefficient at one doping is where the Fermi level would lie over 0.5 eV beyond the gap, which wasn't calculated."]}, "run_times": {"this_property": ["r²SCAN+SOC single point with band energies, 3 runs (40 atoms, 24 k-points): from 28 s (bands at 28 k-points) to 61 s (bands at 66 k-points) on 16 vCPUs (AMD EPYC), summing to 2.2 min.", "r²SCAN+SOC single point with band energies, 3 runs (40 atoms, 24 k-points): from 4.0 min (bands at 152 k-points) to 6.2 min (bands at 151 k-points) on 16 vCPUs (Intel Xeon), summing to 15 min.", "BoltzTraP2, band interpolation and Boltzmann transport, 3 runs (40 atoms, 36 bands): from 29 s to 33 s (both of those: 561 irreducible k-points) on 4 vCPUs (AMD EPYC), summing to 93 s.", "BoltzTraP2, band interpolation and search for valleys (40 atoms, 36 bands, 112 irreducible k-points): 3 s on 4 vCPUs (AMD EPYC).", "Together these used 4.7 vCPU-hours."]}}